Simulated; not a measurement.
{"material": "bilayer NbSe₂", "family": "van der Waals bilayers", "design": {"layer": "NbSe2"}, "joint": "bilayer NbSe₂", "method": "Two layers in vacuum, at 0 K, with their atoms and lattice relaxed in r²SCAN+rVV10 (PAW, 500 eV, and 700 eV for the lattice). They are also pressed up to 1.2 Å closer and relaxed again, and the lower minimum is kept. Stiffnesses are those between the layers' centres of mass, with each plane of atoms free to move as a whole, and that for shear is the mean of two directions. The parted layers keep the joint's lattice. Where a crystal has two unlike gaps that alternate, only one is calculated. Band gaps are found on a k-mesh, where any spin–orbit shift is r²SCAN's, and any shift to HSE06 is interpolated from a mesh that may be coarser. Energies and forces have no spin–orbit coupling or dipole correction. No other stacking, magnetic order or charge-density wave is sought.", "check_against_measurements": {"summary": "Against the shear modes of few-layer graphene, hBN and 18 stacks of chalcogenides, measured by Raman scattering or pump and probe, the mean shear stiffness was 38% off in a change between two of them, and it met the check's bar only without Bi₂Te₃ (Zhao et al., 2014), which had been set aside beforehand. It was too low in every case, and by 26 to 62% in the tellurides, among them MnBi₂Te₄ (Bartram et al., 2022), the only magnet or ternary, and one crystal's softer direction was threefold off (Froehlicher et al., 2017). Against breathing modes the normal stiffness was too low in 17 of 20 crystals, and most of its error is from Bi₂Te₃ and MnBi₂Te₄, whose measurements others contradict. The gap was 0.15 Å wider on average than 26 bulk crystals' (Crystallography Open Database), or 0.08 Å without the four whose outermost atoms are pnictogens. The work of separation missed its bar, and at 0.19 J/m² off in a change did no better than predicting none.", "properties": {"shear stiffness": {"bar": "met", "least_change_taken_as_resolved": "40%"}, "normal stiffness": {"bar": "missed, with an error in a change of 76% on all 20 crystals, against a bar of 28%, and 104% for predicting no change", "least_change_taken_as_resolved": "80%"}, "gap between the layers": {"bar": "missed, with an error in a change of 0.33 Å, against a bar of 0.15, and 0.64 for predicting no change", "least_change_taken_as_resolved": "0.35 Å"}}, "failed": {"work of separation": "an error in a change of 0.19 J/m², against a bar of 0.10 and 0.19 for predicting no change"}}, "start": "The layers began as they lie in a measured crystal (the Crystallography Open Database's entry 1539310; Acta Chemica Scandinavica 18, 697, 1964). Their gap began at 2.91 Å. Once relaxed, they were pressed 1.2 Å closer and relaxed again, which led to the same energy, within 0.002 J/m².", "spins": "The calculation has no spin polarisation.", "k_mesh": [18, 18], "values": {"normal_stiffness_GPa_per_nm": 72.0, "breathing_mode_per_cm": 31.8, "breathing_mode_share_of_rigid_motion": 1.0, "shear_stiffness_GPa_per_nm": 22.8, "shear_modes_per_cm": [17.9, 17.9], "gap_between_outermost_nuclei_angstrom": 3.035, "nearest_atoms": "Se–Se", "nearest_distance_angstrom": 3.63, "work_of_separation_J_per_m2": 0.376, "rigid_pull_angstrom_and_J_per_m2": [[-0.3605, 0.0709], [-0.1805, 0.0148], [-0.0005, 0.0], [0.1795, 0.0102], [0.3595, 0.0342], [0.5395, 0.0649], [0.7195, 0.0976], [0.8995, 0.1297], [1.0795, 0.1595]], "one_layer_as_it_lies_in_the_joint": {"method": "r²SCAN+rVV10 without spin–orbit coupling", "band_gap_eV": 0}, "bilayer": {"method": "r²SCAN+rVV10 without spin–orbit coupling", "band_gap_eV": 0}}, "structure_before_relaxing": {"lattice_angstrom": [[3.442, 0.0, 0.0], [-1.721, 2.9809, 0.0], [0.0, 0.0, 25.92]], "symbols": ["Nb", "Se", "Se", "Nb", "Se", "Se"], "positions_angstrom": [[0.0, 0.0, 9.825], [0.0, 1.987, 8.145], [0.0, 1.987, 11.505], [0.0, 0.0, 16.095], [1.721, 0.994, 17.775], [1.721, 0.994, 14.415]], "layer": [0, 0, 0, 1, 1, 1]}, "structure": {"lattice_angstrom": [[3.4654, 0.0, 0.0], [-1.7327, 3.0011, 0.0], [0.0, 0.0, 25.92]], "symbols": ["Nb", "Se", "Se", "Nb", "Se", "Se"], "positions_angstrom": [[0.0, 0.0, 9.788], [0.0, 2.001, 8.117], [0.0, 2.001, 11.443], [0.0, 0.0, 16.133], [1.733, 1.0, 17.803], [1.733, 1.0, 14.478]], "layer": [0, 0, 0, 1, 1, 1]}, "run_times": ["r²SCAN+rVV10 relaxation of the lattice in the DFT code, 2 runs (6 atoms): 121 to 179 s each on 4 vCPUs (Intel Xeon).", "r²SCAN+rVV10 relaxation, 3 runs (3 to 6 atoms): 13 to 52 s each on 4 vCPUs (Intel Xeon).", "r²SCAN+rVV10 single points, 6 runs (6 atoms): 80 to 449 s each on 4 vCPUs (Intel Xeon).", "r²SCAN+rVV10 band edges, 2 runs (3 to 6 atoms): 5 s each on 16 vCPUs (AMD EPYC, Intel Xeon)."]}